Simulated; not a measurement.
{"formula": "CuAg5", "space_group": "P4/mmm", "property": "orbital make-up of the electronic states", "method": {"name": "r²SCAN, with Löwdin's projections of the states", "program": "our DFT code", "known_error": "In our tests on 61 crystals, our DFT code and VASP agreed within 0.05 eV on a centre and 1 point on a share nine times in ten, but another choice of orbitals often changes a share by 10 to 60% of itself, and typically moves a centre by 0.1 eV, or by 0.3 for an early metal's d and 0.7 for a metal's p."}, "notes": ["Our DFT code projects the states on free atoms' orbitals, made orthogonal by Löwdin's method, and our own script averages over energy, so counts and shares are approximate.", "A shell's centre is the mean energy of the middle 80% of its filled states, over all its element's atoms, and its marks are the means around their 10% and 90% points. Its count includes its share of the bonds, so a formally empty shell has one too.", "Energies are from the Fermi level, and states are counted down to −12 eV. A shell may have gaps between its marks, so its centre is a mean and needn't be a level. Weight in a distant band can pull a mark far out, and the centre too.", "Densities of states are of both spins, and are converged to about 5%, except beside narrow peaks and in dips. Those at the Fermi level are averaged over about 0.1 eV, so beside a steep edge they take in its tail."], "caution": "Some of these results are doubtful; see the notes after them.", "values": {"filled_shells": {"Cu 3d": {"electrons_per_atom": 9.8, "centre_eV": -2.52, "lower_mark_eV": -4.1, "upper_mark_eV": -2.0}, "Ag 4d": {"electrons_per_atom": 9.9, "centre_eV": -4.85, "lower_mark_eV": -6.2, "upper_mark_eV": -3.4}}, "states_at_the_fermi_level_per_eV_per_atom": 0.26, "mean_states_per_eV_per_atom_in_ranges_from_the_fermi_level": {"−1.5 to 0 eV": 0.25, "−0.3 to 0 eV": 0.26, "0 to 0.3 eV": 0.27, "0 to 1.5 eV": 0.26}, "shares_at_the_fermi_level_percent": {"Ag 4d": 12, "Cu 3d": 5, "the rest": 83}, "states_at_the_fermi_level_per_eV_per_atom_of_its_element": {"Cu 3d": 0.079, "Ag 4d": 0.04}}, "structure": {"cell": {"a": 2.873, "c": 11.868}, "sites": [["Cu", "1a", 0, 0, 0], ["Ag", "1d", 0.5, 0.5, 0.5], ["Ag", "2g", 0, 0, 0.3243], ["Ag", "2h", 0.5, 0.5, 0.1481]], "relaxed_in": "r²SCAN", "starting_structure": "a calculated one from the Open Quantum Materials Database"}, "ground_state": {"method": "r²SCAN", "program": "our DFT code", "energy_above_hull_meV_per_atom": 44, "magnetic_order": "none"}, "notes_on_the_results": {"notes": ["Within 1.5 eV of the Fermi level the density of states, per eV and atom and averaged over about 0.1 eV, is highest (0.27) at +0.05 eV. Within 1.5 eV of the Fermi level it is lowest (0.24) at −0.60 eV.", "The rest of the states lies in shells that aren't named, such as most elements' outer s, or in no orbital, as between the atoms. At the Fermi level it is so large that the named shells are a poor description. Most metals' empty p shells aren't projected on, so their neighbours' counts and shares take in part of that weight."]}, "run_times": {"this_property": ["Our DFT code, r²SCAN single point with density of states (6 atoms, 432 k-points, 3,174-point k-mesh for the density of states): 34 s on 4 vCPUs (AMD EPYC)."]}}